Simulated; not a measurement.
{"formula": "La5Si2Sb", "space_group": "I4/mcm", "property": "orbital make-up of the electronic states", "method": {"name": "r²SCAN, with Löwdin's projections of the states", "program": "our DFT code", "known_error": "In our tests on 61 crystals, our DFT code and VASP agreed within 0.05 eV on a centre and 1 point on a share nine times in ten, but another choice of orbitals often changes a share by 10 to 60% of itself, and typically moves a centre by 0.1 eV, or by 0.3 for an early metal's d and 0.7 for a metal's p."}, "notes": ["Our DFT code projects the states on free atoms' orbitals, made orthogonal by Löwdin's method, and our own script averages over energy, so counts and shares are approximate.", "A shell's centre is the mean energy of the middle 80% of its filled states, over all its element's atoms, and its marks are the means around their 10% and 90% points. Its count includes its share of the bonds, so a formally empty shell has one too.", "Energies are from the Fermi level, and states are counted down to −12 eV, or −17 for La 5d, Si 3p, Sb 5s and Sb 5p. A shell may have gaps between its marks, so its centre is a mean and needn't be a level. Weight in a distant band can pull a mark far out, and the centre too.", "Densities of states are of both spins, and are converged to about 5%, except beside narrow peaks and in dips. Those at the Fermi level are averaged over about 0.1 eV, so beside a steep edge they take in its tail.", "The rest of the states lies in shells that aren't named, such as most elements' outer s, or in no orbital, as between the atoms. Most metals' empty p shells aren't projected on, so their neighbours' counts and shares take in part of that weight.", "The d shell of La is wide enough to take in part of the neighbours' states, so its weight in the filled states and at the Fermi level can be too high.", "The f shell of La is empty in the free atom, so its count is mixed in from other states, and its weight in the filled states and at the Fermi level depends much on the projection.", "These states are calculated without spin–orbit coupling, which would split Sb 5p.", "The remaining notes are on the crystal's structure and ground state.", "r²SCAN can give a metal moments that are too large, or that the real one lacks, and can choose the wrong order."], "structure": {"cell": {"a": 8.118, "c": 14.677}, "sites": [["La", "4c", 0, 0, 0], ["La", "16l", 0.1731, 0.6731, 0.1389], ["Si", "8h", 0.3867, 0.8867, 0], ["Sb", "4a", 0, 0, 0.25]], "relaxed_in": "r²SCAN", "starting_structure": "a calculated one from the Alexandria database"}, "values": {"filled_shells": {"La 5d": {"electrons_per_atom": 2.2, "centre_eV": -1.56, "lower_mark_eV": null, "upper_mark_eV": -0.2}, "La 4f": {"electrons_per_atom": 0.1, "centre_eV": -1.36, "lower_mark_eV": -4.0, "upper_mark_eV": -0.2}, "Si 3p": {"electrons_per_atom": 2.8, "centre_eV": -2.05, "lower_mark_eV": -3.8, "upper_mark_eV": -1.0}, "Sb 5s": {"electrons_per_atom": 1.5, "centre_eV": -9.41, "lower_mark_eV": -9.6, "upper_mark_eV": -9.0}, "Sb 5p": {"electrons_per_atom": 3.7, "centre_eV": -2.72, "lower_mark_eV": -3.4, "upper_mark_eV": -1.7}}, "states_at_the_fermi_level_per_eV_per_atom": 0.66, "mean_states_per_eV_per_atom_in_ranges_from_the_fermi_level": {"−1.5 to 0 eV": 0.75, "−0.3 to 0 eV": 0.85, "0 to 0.3 eV": 0.82, "0 to 1.5 eV": 1.06}, "shares_at_the_fermi_level_percent": {"La 5d": 76, "La 4f": 7, "Si 3p": 6, "Sb 5p": 2, "the rest": 9}, "states_at_the_fermi_level_per_eV_per_atom_of_its_element": {"La 5d": 0.81, "La 4f": 0.076, "Si 3p": 0.15, "Sb 5s": 0.022, "Sb 5p": 0.12}}, "ground_state": {"method": "r²SCAN", "program": "our DFT code", "energy_above_hull_meV_per_atom": 15, "magnetic_order": "ferromagnetic"}, "notes_on_the_results": {"notes": ["Part of La 5d lies far down, among the s bands, which pull its lower mark down to −5.3 eV, so that isn't given as a value.", "Within 1.5 eV of the Fermi level the density of states, per eV and atom and averaged over about 0.1 eV, is highest (1.78) at the upper end of that range. Within 1.5 eV of the Fermi level it is lowest (0.23) at −1.05 eV."]}, "run_times": {"this_property": ["Our DFT code, r²SCAN single point with density of states (16 atoms, 5×5×5 k-mesh, 10×10×10 k-mesh for the density of states, spin-polarised): 2.0 min on 16 vCPUs (AMD EPYC)."]}}